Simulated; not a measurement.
{"formula": "Ti4InN", "space_group": "Cmcm", "property": "vacancy", "of": {"defect": "Ti vacancy", "site": ["Ti", "8f", 0, 0.2013, 0.5042], "charge": 0}, "method": {"name": "r²SCAN supercell, relaxed in a fixed cell", "program": "dft", "known_error": "In 25 pure metals the vacancy's energy was 0.3 eV from the measured one on average and up to 1.1 eV off; no alloy or metallic compound was checked, and of magnetic compounds only two oxides, whose O vacancies were 0.3 and 0.9 eV too high."}, "notes": ["It is in a ferrimagnetic supercell of 48 atoms that repeats every 9.5 Å.", "In the compound the chemical potential of Ti is at most its element's, and wherever it is lower, the vacancy costs less by as much.", "An element's sites are numbered in the order in which the structure lists them."], "caution": "The crystal's structure or ground state is in some doubt; see the notes after the results.", "structure": {"cell": {"a": 4.417, "b": 14.23, "c": 5.828}, "sites": [["Ti", "4a", 0, 0, 0], ["Ti", "4c", 0, 0.395, 0.25], ["Ti", "8f", 0, 0.2013, 0.5042], ["In", "4c", 0, 0.608, 0.25], ["N", "4c", 0, 0.8997, 0.25]], "relaxed_in": "r²SCAN", "starting_structure": "a calculated one from the Alexandria database"}, "values": {"formation_energy_with_its_atom_put_in_its_element_eV": 1.54, "the_same_with_no_atom_moved_eV": 2.06, "element_as": "ω-Ti (space group P6/mmm, lower in r²SCAN than its usual form)", "change_of_net_moment_muB": 0.6}, "ground_state": {"method": "r²SCAN", "program": "dft", "energy_above_hull_meV_per_atom": 66, "magnetic_order": "ferrimagnetic", "kind_of_order_is_decided_in_this_method": false}, "notes_on_the_results": {"notes": ["Of the sites that DFT relaxed, the cheapest is Ti3.", "Relaxing moves the nearest atom, N, by under 0.01 Å.", "A learned potential (PET-OMat) gave DFT its first guesses, and found no other low minimum by pushing the atoms around this vacancy. Also relaxed: Ti1, 0.43 eV higher (its largest move is Ti's 0.12 Å). That comparison is only on the relaxation's coarser k-points. A further site was relaxed only with that potential, which puts Ti2 higher, though it can misrank them.", "The remaining notes are on the crystal's structure and ground state.", "DFT often gives a metal weak moments that the real one lacks, so this one's may not be real."]}, "run_times": {"this_property": ["The learned potential PET-OMat, relaxations of a supercell with a vacancy (47 atoms, 3 defect positions): 23 s on 16 vCPUs (AMD EPYC).", "r²SCAN relaxation in a fixed cell, 3 runs (24 k-points, spin-polarised, 5 steps): from 2.8 min (48 atoms) to 3.7 min (47 atoms) on 16 vCPUs (Intel Xeon), summing to 9.3 min.", "r²SCAN single point, 4 runs (spin-polarised): from 74 s (47 atoms, 24 k-points) to 30 min (47 atoms, 6×6×6 k-mesh) on 16 vCPUs (Intel Xeon), summing to 35 min.", "r²SCAN single point (12 atoms, 96 k-points, spin-polarised): 38 s on 4 vCPUs (Intel Xeon).", "Together these used 12 vCPU-hours.", "Its runs, timed or not, include those on the perfect crystal, but not any shared ones behind its element's energy."]}}